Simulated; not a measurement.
{"formula": "CaLaPtGe2", "space_group": "C2/m", "property": "plasma frequency and Fermi velocity", "method": {"name": "r²SCAN", "program": "The DFT code and BoltzTraP2 26.3.1", "known_error": "In our tests on 28 metals, its plasma frequencies missed the measured ones by 13% in the median and were mostly too high, most of all in the magnets Fe and FeSn, at 1.7 and 2.6 times the measured."}, "notes": ["BoltzTraP2 interpolated the bands from 707 irreducible k-points. The sums over the Fermi surface are at 300 K, without spin–orbit coupling. The plasma frequency is Drude's, unscreened. All electrons are taken to have one mean free path λ, which isn't calculated. Correlations that make electrons heavier are left out."], "caution": "The crystal's structure or ground state is in some doubt; see the notes after the results.", "structure": {"cell": {"a": 11.084, "b": 4.356, "c": 11.511, "beta": 121.44}, "sites": [["Ca", "4i", 0.1958, 0, 0.1017], ["La", "4i", 0.0548, 0, 0.3469], ["Pt", "4i", 0.25, 0, 0.6874], ["Ge", "4i", 0.3712, 0, 0.4159], ["Ge", "4i", 0.4964, 0, 0.1105]], "relaxed_in": "r²SCAN", "starting_structure": "a calculated one from the Open Quantum Materials Database"}, "values": {"plasma_frequency_eV": 2.56, "rms_fermi_velocity_1e5_m_per_s": 3.71, "resistivity_times_mean_free_path_1e-16_ohm_m2": 30.0, "lowest_plasma_frequency_eV": 1.61, "highest_plasma_frequency_eV": 3.4, "resistivity_times_mean_free_path_along_best_axis_1e-16_ohm_m2": 18.3, "resistivity_times_mean_free_path_along_worst_axis_1e-16_ohm_m2": 66.8}, "ground_state": {"method": "r²SCAN", "program": "dft", "energy_above_hull_meV_per_atom": 0, "magnetic_order": "none"}, "notes_on_the_results": {"notes": ["The plasma frequency is 3.40 eV along b, 2.34 at 10° from a and 1.61 at 10° from the normal to the ab plane, with a root mean square of 2.56. On their own k-mesh, these sums have 0.43 states per eV and atom at the Fermi level.", "The resistivity times λ is 18.3 × 10⁻¹⁶ Ω m² along b, 32.9 at 14° from a and 66.8 at 14° from the normal to the ab plane, with a harmonic mean of 30.0.", "The remaining notes are on the crystal's structure and ground state.", "The crystal's relaxation moved far from the starting structure."]}, "run_times": {"this_property": ["r²SCAN single point with band energies, 5 runs (10 atoms, 240 k-points): from 18 s (bands at 112 k-points) to 43 s (bands at 707 k-points) on 16 vCPUs (AMD EPYC), summing to 2.5 min.", "BoltzTraP2, band interpolation and Boltzmann transport, 3 runs (10 atoms, 5 bands): from 2 s (112 irreducible k-points) to 5 s (707 irreducible k-points) on 4 vCPUs (AMD EPYC), summing to 9 s.", "Together these used 40 vCPU-minutes."]}}